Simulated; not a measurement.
{"subject": "Segregation of Al in place of Si to the coincidence interface of Si-terminated CoSi2(111) with Ta-terminated WC-type TaN(0001)", "series": ["Guests in place of Si at the coincidence interface of Si-terminated CoSi2(111) with Ta-terminated WC-type TaN(0001), in which the guest changes", "Al in place of Si at the interfaces of CoSi2 (fluorite), in which the other material or the faces that meet changes"], "method": "Plane-wave PAW r²SCAN, at a cutoff of 510 eV, with no spin–orbit coupling, zero-point energy or entropy. The periodic cell has 189 sites and one guest for every 0.86 nm² of the interface, 9.9 Å from its images. Its size is fixed, and its second interface, whose atoms are held, is 15.5 Å away across the CoSi2. The learned potential PET-MAD proposed forms at the interface from 78 starts. r²SCAN relaxed 8 of those forms, mostly the likeliest to be lowest. The perfect crystal, in a cell of 96 sites, was searched likewise. Throughout, the perfect crystal included, the guest replaces one Si atom. It may prefer another sort of site, which isn't compared here. A guest beside a vacancy wasn't tried, and a large one may lie lower there. Nor was it tried on the sites of the TaN or inside that, where it may lie lower. Relaxations ran to 0.015 eV/Å, looser than the program's default, on 4 k-points with a Gaussian smearing of 0.25 eV. Each energy is a single point on 24 k-points, at a smearing of 0.15 eV, with a search for lower electronic states, extrapolated to no smearing. In those the program solves a few k-points and interpolates to the rest, which isn't its default, and the search's trials take a coarser mesh. The other cells' meshes are about as dense. The other methods are such single points on r²SCAN's lowest structures, scaled to their own volume of CoSi2: PBEsol (480 eV, lengths × 0.9993) and RPBE (480 eV, lengths × 1.0144). Neighbours are an element's atoms up to 1.25 times as far as its nearest. A Bader charge is left out where the program warned that the basins are ill-defined. A segregation energy is a form's energy less that of the guest's lowest form in the perfect crystal, so a negative one means that the interface binds it. Whether the guest would dissolve or precipitate isn't tested.", "known_errors": "In our tests on 6 cases at interfaces, twice the area moved the lowest segregation energy by 0.04 eV on average (8% of the mean size, and at most 0.11 eV), and the change in the work of separation by 0.07 eV on average (8% of the mean size, and at most 0.18 eV). Harder searches on other potentials found a form over 0.05 eV lower, in the bulk or at the interface, in none of 20 random cases, and on the faces in 4 of 20. None of those tests had a compound wire or SiO2. ", "lab_check": "Too few measurements could be compared to pass or fail our segregation energies at interfaces. Against the only one, a loosely measured enthalpy at Al's interface with Al₂O₃, r²SCAN bound the guest too weakly, by 57% of the measured size.", "clean_interface": {"method": "r²SCAN", "surface_cells_of_wire_and_partner": [7, 12], "angle_between_their_shortest_lattice_vectors_deg": 10.9, "wire_strain_percent": 0, "partner_principal_strains_percent": [-2.2, -2.2], "wire_thickness_A": 15.5, "partner_thickness_A": 11.0, "wire_atoms_in_a_full_layer": 21, "wire_atoms_added_at_the_interface": 0, "wires_outer_layers": [{"atoms": 21, "spacing_from_the_partners_first_layer_A": 2.78}], "pairs_across_the_interface": {"Co-N": {"shortest_A": 3.96}, "Co-Ta": {"shortest_A": 2.75, "within_3.55_A": {"pairs_per_nm2": 21.0, "mean_A": 3.06}}, "Si-N": {"shortest_A": 3.57}, "Si-Ta": {"shortest_A": 2.42, "within_3.37_A": {"pairs_per_nm2": 25.7, "mean_A": 2.79}}}, "a_layer_of_the_wire": "It has 3 planes, over which its values are means. The outermost plane is 2.15 Å from the partner's first layer.", "work_of_separation_J_m2": 3.88, "work_of_parting_one_layer_within_the_wire_J_m2": 2.96, "found_by": "learned potentials' searches over translations and the number of the wire's formula units, with the lowest forms relaxed in r²SCAN. The orientation and termination were chosen, and the interface was kept sharp."}, "in_the_perfect_crystal": [{"form": "in place of Si", "r²SCAN": {"site_without_the_guest": {"neighbours": "4 Co at a mean 2.30 Å and 6 Si at a mean 2.66 Å", "Voronoi_volume_A3": 13.5}, "guest_to_neighbours_A": {"Co": [2.37, 2.37, 2.37, 2.37], "Si": [2.65, 2.66, 2.66, 2.66, 2.66, 2.66]}, "guest_Voronoi_volume_A3": 13.9, "largest_move_of_the_host_A": 0.07, "guest_Bader_charge_e": 2.2}}], "at_the_interface": [{"form": "in place of Si, 2.4 Å from the plane", "such_places_per_nm2": 1.17, "r²SCAN": {"site_without_the_guest": {"neighbours": "4 Co at a mean 2.32 Å and 6 Si at a mean 2.68 Å", "Voronoi_volume_A3": 13.5}, "guest_to_neighbours_A": {"Co": [2.38, 2.39, 2.43, 2.44], "Si": [2.62, 2.66, 2.66, 2.67, 2.68, 2.72]}, "guest_Voronoi_volume_A3": 14.1, "largest_move_of_the_host_A": 0.16, "guest_Bader_charge_e": 2.17, "segregation_energy_eV": -0.37}}, {"form": "in place of Si, 2.5 Å from the plane", "such_places_per_nm2": 1.17, "r²SCAN": {"site_without_the_guest": {"neighbours": "4 Co at a mean 2.36 Å and 6 Si at a mean 2.60 Å", "Voronoi_volume_A3": 13.1}, "guest_to_neighbours_A": {"Co": [2.31, 2.32, 2.54, 2.54], "Si": [2.47, 2.56, 2.57, 2.61, 2.63, 2.74]}, "guest_Voronoi_volume_A3": 13.6, "largest_move_of_the_host_A": 0.1, "guest_Bader_charge_e": 2.22, "segregation_energy_eV": -0.31}}, {"form": "in place of Si, 2.4 Å from the plane", "such_places_per_nm2": 1.17, "r²SCAN": {"site_without_the_guest": {"neighbours": "4 Co at a mean 2.33 Å and 6 Si at a mean 2.60 Å", "Voronoi_volume_A3": 12.9}, "guest_to_neighbours_A": {"Co": [2.33, 2.42, 2.43, 2.44], "Si": [2.56, 2.57, 2.6, 2.62, 2.63, 2.63]}, "guest_Voronoi_volume_A3": 13.3, "largest_move_of_the_host_A": 0.1, "guest_Bader_charge_e": 2.22, "segregation_energy_eV": -0.3}}, {"form": "in place of Si, 2.5 Å from the plane", "such_places_per_nm2": 1.17, "r²SCAN": {"site_without_the_guest": {"neighbours": "4 Co at a mean 2.35 Å and 6 Si at a mean 2.60 Å", "Voronoi_volume_A3": 13.1}, "guest_to_neighbours_A": {"Co": [2.32, 2.33, 2.49, 2.52], "Si": [2.49, 2.55, 2.61, 2.63, 2.63, 2.69]}, "guest_Voronoi_volume_A3": 13.5, "largest_move_of_the_host_A": 0.09, "guest_Bader_charge_e": 2.22, "segregation_energy_eV": -0.27}}, {"form": "in place of Si, 2.5 Å from the plane", "such_places_per_nm2": 1.17, "r²SCAN": {"site_without_the_guest": {"neighbours": "4 Co at a mean 2.34 Å and 6 Si at a mean 2.61 Å", "Voronoi_volume_A3": 13.1}, "guest_to_neighbours_A": {"Co": [2.33, 2.34, 2.43, 2.57], "Si": [2.42, 2.6, 2.62, 2.66, 2.69, 2.69]}, "guest_Voronoi_volume_A3": 13.6, "largest_move_of_the_host_A": 0.16, "guest_Bader_charge_e": 2.21, "segregation_energy_eV": -0.25}}, {"form": "in place of Si, 2.5 Å from the plane", "such_places_per_nm2": 1.17, "r²SCAN": {"site_without_the_guest": {"neighbours": "4 Co at a mean 2.32 Å and 6 Si at a mean 2.62 Å", "Voronoi_volume_A3": 13.1}, "guest_to_neighbours_A": {"Co": [2.34, 2.37, 2.4, 2.44], "Si": [2.53, 2.6, 2.6, 2.63, 2.69, 2.69]}, "guest_Voronoi_volume_A3": 13.5, "largest_move_of_the_host_A": 0.1, "guest_Bader_charge_e": 2.22, "segregation_energy_eV": -0.24}}, {"form": "in place of Si, 1.1 Å from the plane (the tightest site)", "such_places_per_nm2": 1.17, "r²SCAN": {"site_without_the_guest": {"neighbours": "3 Co at a mean 2.20 Å, 3 Si at a mean 2.57 Å and 3 Ta at a mean 2.72 Å", "Voronoi_volume_A3": 12.6}, "guest_to_neighbours_A": {"Co": [2.22, 2.28, 2.29], "Si": [2.48, 2.55, 2.62], "Ta": [2.6, 2.86, 2.9]}, "guest_Voronoi_volume_A3": 13.2, "largest_move_of_the_host_A": 0.13, "guest_Bader_charge_e": 1.8, "segregation_energy_eV": 0.37}}, {"form": "in place of Si, 1.0 Å from the plane (the roomiest site)", "such_places_per_nm2": 1.17, "r²SCAN": {"site_without_the_guest": {"neighbours": "3 Co at a mean 2.28 Å, 3 Si at a mean 2.64 Å and 3 Ta at a mean 2.70 Å", "Voronoi_volume_A3": 14.0}, "guest_to_neighbours_A": {"Co": [2.28, 2.36, 2.37], "Si": [2.55, 2.62, 2.67], "Ta": [2.63, 2.82, 2.84]}, "guest_Voronoi_volume_A3": 14.5, "largest_move_of_the_host_A": 0.09, "segregation_energy_eV": 0.57}}], "lowest_form": {"segregation_energy_eV": {"r²SCAN": -0.37, "PBEsol": -0.36, "RPBE": -0.32}, "agreement": "The methods agree on the sign. In r²SCAN, PBEsol and RPBE the interface binds the guest. They span 0.05 eV, or 14% of the largest."}, "cohesion": {"method": "The cell is parted between its two materials by 13 Å of vacuum, with a dipole correction, and relaxed. The change in the work of separation is the guest's energy on the faces less that in its lowest form at the interface (Rice and Wang's measure), so a positive one strengthens it and a negative one embrittles it. This is ideal brittle parting, with no plasticity, and it matters only as far as the guest gathers there. r²SCAN relaxed 3 of the potential's forms on the faces. The two materials stay joined at the cell's second interface.", "lab_check": "This sort missed its lab check, of the sign of a guest's effect on adhesion. With the guest in the lowest form that counted on either face, r²SCAN (in some cases r²SCAN+rVV10) had the right sign in 12 of 13 cases where it lowers a measured adhesion, and in 6 of 11 where it raises one (3 of 11 before we found values on oxides' faces unsound, and stopped counting them). With the guest kept on the wire's face those were 9 of 13 and 9 of 11. Most of the measurements are loose, and a bare face can be far more reactive than a real one.", "with_the_guest_on_the_face_of_the_wire": {"form": "in place of Si, 2.9 Å beneath the outermost plane of the face of CoSi2", "r²SCAN": {"site_without_the_guest": {"neighbours": "4 Co at a mean 2.31 Å and 6 Si at a mean 2.65 Å", "Voronoi_volume_A3": 13.4}, "guest_to_neighbours_A": {"Co": [2.37, 2.38, 2.38, 2.38], "Si": [2.64, 2.64, 2.64, 2.67, 2.67, 2.67]}, "guest_Voronoi_volume_A3": 13.9, "largest_move_of_the_host_A": 0.12, "guest_Bader_charge_e": 2.21, "change_in_work_function_eV": 0.0, "segregation_energy_eV": -0.05}, "change_in_work_of_separation_eV_per_guest": {"r²SCAN": 0.32, "PBEsol": 0.32, "RPBE": 0.29}, "at_this_coverage": {"r²SCAN": {"J_m2": 0.06, "percent_of_the_clean_work": 1.5}}, "agreement": "The methods agree on the sign. In r²SCAN, PBEsol and RPBE it raises the work of this parting, which may not be the easiest. They span 0.03 eV, or 9% of the largest."}, "with_the_guest_on_the_face_of_the_other_material": "No form there counted, so there's no value, though that parting may be the easier one.", "notes_on_the_results": {"doubts": ["The clean CoSi2 parts more easily within itself, so this isn't where the joint would break, and its own atoms may also gain by staying on the other face."]}}, "structure": {"about": "The lowest form at the interface, relaxed in r²SCAN, in Å, from the guest outwards. The interface is normal to z.", "cell": [[9.396, 3.255, 0.0], [-7.517, 6.51, 0.0], [-0.164, 0.915, 26.537]], "atoms": "Al 0.00 0.00 0.00; Co 0.01 -0.02 -2.38; Co -1.81 -1.22 0.98; Co 1.97 -1.02 0.98; Co -0.10 2.18 1.09; Si 1.98 1.27 1.16; Si 0.01 2.14 -1.58; Si -1.84 -1.12 -1.58; Si 1.88 -1.09 -1.56; Si 0.12 -2.34 1.30; Si -2.13 1.02 1.35; Si -3.69 -0.06 -0.21; Ta -0.13 -1.25 3.49; Si -1.87 3.23 -0.12; Si 1.85 3.26 -0.14; Si 1.88 -3.25 -0.13; Si 3.77 -0.03 -0.14; Si -1.89 -3.27 -0.10; Si -1.83 1.08 -3.19; Si 1.89 1.05 -3.17; Si -0.01 -2.18 -3.17; Ta -1.02 1.42 3.53; Ta 1.70 0.82 3.52; Co -3.78 2.13 0.40; Co 1.87 3.23 -2.38; Co 3.81 2.20 0.52; Co -1.83 3.26 -2.38; Co 1.86 -3.26 -2.38; Co -3.70 -0.06 -2.46; Co -1.88 -3.28 -2.36; Co 3.77 -0.05 -2.40; Si -3.76 -2.09 1.26; Co -0.06 -4.44 0.81; Si -0.12 4.36 1.25; Ta -2.93 -0.74 3.43; Si 0.00 -4.37 -1.61; Si 3.80 -2.36 1.33; Si -3.74 2.13 -1.81; Si 3.79 2.14 -1.73; Si 0.02 -0.03 -4.69; Ta 2.63 -1.85 3.50; Ta 0.88 3.53 3.44; N 0.17 0.32 5.00; Ta -1.99 -3.46 3.22; Ta 0.81 -4.04 3.40; Si 0.03 4.33 -3.19; Si -3.74 -2.23 -3.19; Si 3.77 -2.20 -3.18; Ta -3.87 1.96 3.34; N -1.71 -1.85 4.87; N 1.10 -2.41 4.93; N -2.64 0.87 4.90; Ta 4.53 0.29 3.40; Co 5.59 -1.03 0.89; N 3.00 -0.24 4.95; Si -5.54 1.12 1.30; N -0.73 3.04 4.92; Co -1.86 1.06 -5.48; Co 1.90 1.05 -5.47; Co 0.02 -2.20 -5.47; N 2.08 2.48 4.94; Si 5.64 -1.10 -1.57; Si -1.85 3.22 -4.70; Si 1.89 3.22 -4.70; Si -1.86 -3.28 -4.69; Si 3.78 -0.04 -4.70; Si 1.89 -3.29 -4.70; Si -3.74 -0.03 -4.74; Ta -0.14 -1.32 6.36; Si -5.63 1.06 -3.18; Si 0.03 2.14 -6.23; Ta -1.07 1.41 6.37; Si -1.86 -1.12 -6.25; Si 1.90 -1.12 -6.25; Ta 1.76 0.86 6.39; N -0.75 -4.56 4.84; Ta -5.76 -0.30 3.43; N -4.51 -1.34 4.89; Ta 5.53 -2.38 3.37; N 3.96 -2.94 4.87; Co 0.02 4.31 -5.47; Co -3.74 -2.21 -5.48; Co 3.78 -2.21 -5.47; Ta -2.96 -0.77 6.34; Ta 2.69 -1.86 6.36; Ta 0.81 3.58 6.35; N -5.45 1.39 4.86; Ta -2.01 -3.48 6.29; Ta 0.81 -4.03 6.33; Si -3.75 2.13 -6.24; N 5.83 -0.77 4.82; Si 3.78 2.13 -6.25; Si 0.02 -4.37 -6.25; Ta -3.89 1.94 6.33; N 0.19 0.31 7.81; Ta 4.57 0.31 6.34; Co -5.63 1.05 -5.47; Si -1.85 1.04 -7.77; Si 1.93 1.02 -7.76; Si 0.02 -2.21 -7.77; N -1.71 -1.86 7.78; N 1.12 -2.41 7.80; N -2.64 0.86 7.80; N 3.01 -0.23 7.81; N -0.76 3.04 7.80; N 2.07 2.49 7.82; Si 5.66 -1.12 -6.23; Ta -5.76 -0.23 6.36; Ta 5.51 -2.39 6.33; Co 0.06 2.11 -8.53; Co -1.85 -1.12 -8.58; Co 1.90 -1.14 -8.57; Si -3.73 -2.18 -7.77; Si 3.77 -2.21 -7.76; N -4.52 -1.31 7.81; N -3.57 3.56 7.79; Ta -0.13 -1.31 9.24; Si 0.04 -0.04 -9.34; Ta -1.07 1.41 9.25; Ta 1.76 0.86 9.27; Co -3.77 2.11 -8.54; Co 3.78 2.13 -8.57; N -5.45 1.40 7.80; Co 0.02 -4.37 -8.58; Si -5.64 1.04 -7.76; Ta -2.96 -0.76 9.25; N 5.82 -0.77 7.78; Ta 2.69 -1.86 9.24; Si -1.85 3.21 -9.13; Ta 0.81 3.57 9.27; Si -3.73 -0.05 -9.34; Si 1.91 3.22 -9.33; Ta -2.02 -3.48 9.22; Si 3.78 -0.04 -9.33; Si -1.86 -3.29 -9.35; Si 1.90 -3.31 -9.35; Ta -3.89 1.94 9.26; Co 5.66 -1.09 -8.54; Ta -2.01 4.12 9.26; Ta 4.57 0.32 9.26; N 0.20 0.31 10.66; N -1.71 -1.84 10.65; Ta -5.77 -0.23 9.31; N 1.11 -2.41 10.65; Si 0.06 2.12 -10.79; Si -1.87 -1.09 -10.82; N -2.63 0.88 10.68; Si 7.55 -2.20 -7.76; Si 1.95 -1.14 -10.82; N 3.02 -0.25 10.69; N -0.75 3.04 10.70; N 2.07 2.48 10.76; N -8.28 1.95 7.78; Si -3.75 2.10 -10.79; Si 0.00 -4.42 -10.82; Ta -6.71 2.48 9.25; N -4.51 -1.30 10.75; Co 0.04 -0.05 -11.81; N -3.57 3.56 10.70; Co -1.85 3.21 -11.32; Si 0.03 -2.21 -11.92; N -5.46 1.40 10.75; N 5.81 -0.77 10.70; Ta -0.99 1.41 12.11; Ta -0.13 -1.31 12.16; Si 5.66 -1.11 -10.79; Si -5.61 -1.13 -10.83; Ta 1.76 0.82 12.16; Co 3.70 -0.04 -11.76; Co -3.69 -0.13 -11.76; Co 1.96 3.28 -11.76; Co -1.85 -3.29 -11.83; Si 1.88 1.17 -12.22; Co 1.89 -3.31 -11.83; Si -1.89 1.20 -12.25; Ta -2.92 -0.74 12.15; Ta 2.65 -1.93 12.10; Ta -2.06 -3.42 12.10; Ta 0.83 3.62 12.19; Ta -3.86 1.90 12.19; Ta 4.52 0.31 12.19; Si -3.82 -2.31 -12.22; Si 3.94 -2.26 -12.25; Ta -2.01 4.12 12.25; Si -5.48 1.00 -12.23; N -8.30 1.94 10.68; Ta -5.77 -0.23 12.41; Ta -6.75 2.50 12.15; Si 7.43 -2.34 -12.25"}, "run_times": ["relaxations with the learned potential PET-MAD, which propose the guest's sites, 3 runs (96 to 189 atoms): 41 to 427 s each on 16 vCPUs (AMD EPYC, Intel Xeon).", "r²SCAN relaxation, 12 runs (96 to 189 atoms): 70 to 1,263 s each on 8 vCPUs (AMD EPYC, Intel Xeon).", "r²SCAN single point, with a search for lower electronic states, in the DFT code, 2 runs (96 atoms): 477 to 539 s each on 8 vCPUs (AMD EPYC).", "PBEsol stresses of the perfect crystal, for its lattice, in the DFT code (3 atoms): 6 s on 16 vCPUs (AMD EPYC).", "PBEsol single point, with a search for lower electronic states, in the DFT code, 2 runs (96 atoms): 275 to 477 s each on 8 vCPUs (AMD EPYC, Intel Xeon).", "RPBE stresses of the perfect crystal, for its lattice, in the DFT code (3 atoms): 6 s on 16 vCPUs (AMD EPYC).", "RPBE single point, with a search for lower electronic states, in the DFT code, 2 runs (96 atoms): 224 to 225 s each on 8 vCPUs (AMD EPYC).", "r²SCAN single point, with a search for lower electronic states, in the DFT code, 2 runs (189 atoms): 69 to 684 s each on one H200.", "r²SCAN single point, with a search for lower electronic states, in the DFT code, 8 runs (189 atoms): 1,149 to 4,534 s each on 16 vCPUs (AMD EPYC, Intel Xeon).", "PBEsol single point, with a search for lower electronic states, in the DFT code, 3 runs (189 atoms): 32 to 48 s each on one H100.", "PBEsol single point, with a search for lower electronic states, in the DFT code, 2 runs (189 atoms): 41 to 43 s each on one H200.", "RPBE single point, with a search for lower electronic states, in the DFT code, 3 runs (189 atoms): 38 to 48 s each on one H100.", "RPBE single point, with a search for lower electronic states, in the DFT code, 2 runs (189 atoms): 30 to 46 s each on one H200.", "r²SCAN relaxation (189 atoms): 21 s on one H200.", "r²SCAN relaxation, 4 runs (189 atoms): 19 to 24 s each on one H100.", "r²SCAN single point, with a search for lower electronic states, in the DFT code, 2 runs (189 atoms): 480 to 603 s each on one H100."]}